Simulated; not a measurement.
{"formula": "SrPt5Ge3", "space_group": "Cmcm", "property": "Bader charges", "method": {"name": "r²SCAN, with Bader's analysis of the density", "program": "our DFT code", "known_error": "In our tests on over 100 crystals, our DFT code's and VASP's mean charges of an element differed by 0.01 e in the median, and by about 0.3 e at most, in perchlorates, where our DFT code's match a calculation with all the electrons."}, "notes": ["Sites are numbered by element in the order of the structure's list, and are given only where an element's atoms differ by 0.05 e or more.", "A Bader charge is not an oxidation state: in a salt it's usually smaller, and in an alloy it also counts how the atoms share the space.", "Our own script averages the atoms' charges, and gives any maximum of the density on a bond between two like atoms of a non-metal or metalloid to those atoms.", "Electrons between the atoms, as in an electride, count as an atom's unless the density has a maximum there.", "The values leave out spin–orbit coupling."], "caution": "The crystal's structure or ground state is in some doubt; see the notes after the results.", "values": {"mean_charges_e": {"Sr": 1.5, "Pt": -0.63, "Ge": 0.55}, "charges_of_unlike_sites_e": {"Pt1": -0.54, "Pt2": -0.66, "Pt3": -0.65, "Ge1": 0.51, "Ge2": 0.57}, "mean_basin_volumes_Å3": {"Sr": 19.3, "Pt": 20.8, "Ge": 14.4}}, "structure": {"cell": {"a": 3.99, "b": 12.901, "c": 12.927}, "sites": [["Sr", "4c", 0, 0.1556, 0.25], ["Pt", "4a", 0, 0, 0], ["Pt", "8f", 0, 0.2031, 0.576], ["Pt", "8f", 0, 0.4506, 0.1446], ["Ge", "4c", 0, 0.8861, 0.25], ["Ge", "8f", 0, 0.3826, 0.5409]], "relaxed_in": "r²SCAN", "starting_structure": "a calculated one from the Alexandria database"}, "ground_state": {"method": "r²SCAN", "program": "our DFT code", "energy_above_hull_meV_per_atom": 8, "magnetic_order": "none"}, "notes_on_the_results": {"notes": ["The remaining notes are on the crystal's structure and ground state.", "The crystal lies 8 meV per atom above another structure of this formula, one built by analogy with a form of CePt₅Ge₃, in space group Pnma."]}, "run_times": {"this_property": ["Our DFT code, r²SCAN single point with Bader charges (18 atoms, 324 k-points): 23 s on 16 vCPUs (AMD EPYC)."]}}